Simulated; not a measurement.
{"formula": "Y2Rh5Zn2Sn", "space_group": "P4/mbm", "property": "orbital make-up of the electronic states", "method": {"name": "r²SCAN, with Löwdin's projections of the states", "program": "our DFT code", "known_error": "In our tests on 61 crystals, our DFT code and VASP agreed within 0.05 eV on a centre and 1 point on a share nine times in ten, but another choice of orbitals often changes a share by 10 to 60% of itself, and typically moves a centre by 0.1 eV, or by 0.3 for an early metal's d and 0.7 for a metal's p."}, "notes": ["Our DFT code projects the states on free atoms' orbitals, made orthogonal by Löwdin's method, and our own script averages over energy, so counts and shares are approximate.", "A shell's centre is the mean energy of the middle 80% of its filled states, over all its element's atoms, and its marks are the means around their 10% and 90% points. Its count includes its share of the bonds, so a formally empty shell has one too.", "In our tests against measurement (in arXiv:1505.05245 and arXiv:2007.11150), r²SCAN put the d states of Zn and Cd 1.6 to 3.2 eV too high.", "Energies are from the Fermi level, and states are counted down to −12 eV, or −17 for Y 4d, Zn 3d, Sn 5s and Sn 5p. A shell may have gaps between its marks, so its centre is a mean and needn't be a level. Weight in a distant band can pull a mark far out, and the centre too.", "Densities of states are of both spins, and are converged to about 5%, except beside narrow peaks and in dips. Those at the Fermi level are averaged over about 0.1 eV, so beside a steep edge they take in its tail.", "The rest of the states lies in shells that aren't named, such as most elements' outer s, or in no orbital, as between the atoms. Most metals' empty p shells aren't projected on, so their neighbours' counts and shares take in part of that weight.", "The d shell of Y is wide enough to take in part of the neighbours' states, so its weight in the filled states and at the Fermi level can be too high.", "These states are calculated without spin–orbit coupling, which would split Sn 5p."], "values": {"filled_shells": {"Y 4d": {"electrons_per_atom": 2.0, "centre_eV": -2.61, "lower_mark_eV": -5.7, "upper_mark_eV": -0.6}, "Rh 4d": {"electrons_per_atom": 8.5, "centre_eV": -2.1, "lower_mark_eV": -4.0, "upper_mark_eV": -0.7}, "Zn 3d": {"electrons_per_atom": 9.9, "centre_eV": -7.2, "lower_mark_eV": -7.4, "upper_mark_eV": -6.6}, "Sn 5s": {"electrons_per_atom": 1.3, "centre_eV": -8.02, "lower_mark_eV": -9.1, "upper_mark_eV": -4.2}, "Sn 5p": {"electrons_per_atom": 2.7, "centre_eV": -3.32, "lower_mark_eV": -5.4, "upper_mark_eV": -0.8}}, "states_at_the_fermi_level_per_eV_per_atom": 0.51, "mean_states_per_eV_per_atom_in_ranges_from_the_fermi_level": {"−1.5 to 0 eV": 1.14, "−0.3 to 0 eV": 0.57, "0 to 0.3 eV": 0.47, "0 to 1.5 eV": 0.35}, "shares_at_the_fermi_level_percent": {"Rh 4d": 52, "Y 4d": 15, "Sn 5p": 9, "Sn 5s": 1, "Zn 3d": 1, "the rest": 22}, "states_at_the_fermi_level_per_eV_per_atom_of_its_element": {"Y 4d": 0.39, "Rh 4d": 0.53, "Zn 3d": 0.017, "Sn 5s": 0.048, "Sn 5p": 0.47}}, "structure": {"cell": {"a": 9.634, "c": 3.621}, "sites": [["Y", "4g", 0.174, 0.674, 0], ["Rh", "2c", 0, 0.5, 0.5], ["Rh", "8j", 0.0682, 0.2059, 0.5], ["Zn", "4g", 0.3765, 0.8765, 0], ["Sn", "2a", 0, 0, 0]], "relaxed_in": "r²SCAN", "starting_structure": "a calculated one from the Alexandria database"}, "ground_state": {"method": "r²SCAN", "program": "our DFT code", "energy_above_hull_meV_per_atom": 0, "magnetic_order": "none"}, "notes_on_the_results": {"notes": ["Within 1.5 eV of the Fermi level the density of states, per eV and atom and averaged over about 0.1 eV, is highest (1.57) at −1.10 eV. Within 1.5 eV of the Fermi level it is lowest (0.16) at +0.60 eV."]}, "run_times": {"this_property": ["Our DFT code, r²SCAN single point with density of states (20 atoms, 160 k-points, 882-point k-mesh for the density of states): 1.7 min on 16 vCPUs (Intel Xeon)."]}}